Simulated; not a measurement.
{"formula": "Y2Zn4GaAl3", "space_group": "P-4m2", "property": "optical response and colour of a metal", "method": {"name": "r²SCAN", "program": "dft", "known_error": "In our tests on 21 metals, its reflectance near 633 nm missed the measured one by 4 percentage points in the median, but by 19 to 28 in copper, TiN and AuAl₂, and in an earlier test by 38 in VN."}, "notes": ["The spectrum is that of independent particles, without local fields or spin–orbit coupling. The free electrons' damping isn't calculated, but taken as 0.1 eV. The transitions between bands are smeared by 0.1 eV, and their lifetimes, which would smooth peaks and dips, are left out.", "A reflectance is a flat surface's at normal incidence, and the colour is that of its mirror reflection in daylight. They and ε are means over polarisations. The film is free-standing and has that mean ε, and the sunlight is AM1.5G. The sphere is far smaller than the wavelength, and a value for a range is a mean over photon energy. The dip is the lowest clear local minimum from 390 to 750 nm, and its place is only rough.", "The lowest plasmon is taken as the first energy at which ε₁ rises through zero with an ε₂ under 2, or under 5 if that zero is sharp. The strongest peak of energy loss can lie far higher. Over 8 eV ε₁ often grazes zero, so the plasmon can be many eV wide, and another zero could have counted. Its energy hasn't been tested against measurement."], "values": {"unscreened_plasma_energy_of_free_electrons_eV": 4.69, "least_unscreened_plasma_energy_over_polarisations_eV": 3.85, "polarisation_of_plasmon_and_onset": "across c", "lowest_plasmon_eV": 13.79, "interband_onset_eV": null, "reflectance_percent": {"450 nm": 55, "550 nm": 58, "633 nm": 56, "650 nm": 56}, "permittivity_at_633_nm": {"ε1": 4.5, "ε2": 27}, "dip_in_reflectance": {"wavelength_nm": 420, "reflectance_percent": 54}, "interband_ε2": {"0.5 eV": 31, "0.75 eV": 20, "1 eV": 25, "1.25 eV": 26, "1.5 eV": 29, "2 eV": 27, "3 eV": 21, "5 eV": 6.9}, "colour_CIELAB": {"L*": 81, "a*": -2, "b*": 2, "C*": 3}, "sunlight_absorbed_by_an_opaque_piece_percent": 41, "daylight_through_a_10_nm_film_percent": 16, "width_of_hyperbolic_range_eV": 0.0, "absorption_of_a_small_sphere_in_water_um2_per_um3": {"400 to 700 nm": 11, "700 to 1350 nm": 4.7}, "mean_interband_ε2_from_800_to_2500_nm": 25}, "structure": {"cell": {"a": 4.102, "c": 10.803}, "sites": [["Y", "2g", 0, 0.5, 0.249], ["Zn", "1a", 0, 0, 0], ["Zn", "1b", 0.5, 0.5, 0], ["Zn", "2g", 0, 0.5, 0.6405], ["Ga", "1c", 0.5, 0.5, 0.5], ["Al", "1d", 0, 0, 0.5], ["Al", "2g", 0, 0.5, 0.8641]], "relaxed_in": "r²SCAN", "starting_structure": "a calculated one from the Alexandria database"}, "ground_state": {"method": "r²SCAN", "program": "dft", "energy_above_hull_meV_per_atom": 47, "magnetic_order": "none"}, "notes_on_the_results": {"notes": ["The free electrons' plasma energy is 4.69 eV (5.1 across c and 3.8 along c). The plasmon is given for light polarised across c, where the crystal conducts best. That polarisation's ε₁ first rises through zero at 0.93 eV, but with an ε₂ of 26 that is too damped to count as a plasmon. The lowest zero that is sharp, or has little loss, is the plasmon at 13.79 eV.", "Up to 8 eV, the mean ε₂ of the transitions between bands has a local peak of 29 at 1.5 eV. For light polarised across c, the ε₂ of the transitions between bands is already over 1 at 0.3 eV, the lowest energy that is looked at, so no onset is given. A clear window, in which it stays under 1 just above the plasmon, is looked for only where the plasmon lies under 5 eV.", "The absorption of a small sphere of it in water has no strong, clear peak between 0.5 and 5 eV, but rises to 59 μm² per μm³ by 5 eV. The sphere's plasmon needs ε₁ near −3.5 and a small ε₂.", "From 2.43 eV to 2.90 eV, ε₁ is negative for one polarisation and positive for another. But to count as hyperbolic it has to be larger in size than ε₂ in both, and no such range is 0.05 eV wide. Within that stretch it comes nearest at 2.76 eV, where ε is −2.7 + 21i across c and 0.45 + 19i along c."]}, "run_times": {"this_property": ["r²SCAN single point with independent-particle optics (10 atoms, 324 k-points, 162-point k-mesh for the optics, 111 bands, k·p interpolation between the k-points): 73 s on 4 vCPUs (AMD EPYC)."]}}